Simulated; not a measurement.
{"formula": "MnRh", "space_group": "Cmmm", "property": "electric field gradients and quadrupole couplings", "method": {"name": "r²SCAN", "program": "dft", "known_error": "In our tests on 74 crystals, none a known magnet or with a U, 83 quadrupole couplings lay typically 10% from the measured ones, but small ones can be far off, and in four salts with nearly degenerate d orbitals Fe's Mössbauer splittings were mostly 1.6 to 3 times too large."}, "notes": ["The gradients are for atoms at rest. Vzz is the tensor's principal value of largest size. A coupling is the size of eQVzz/h, for the isotope's tabulated quadrupole moment Q (Stone, IAEA, INDC(NDS)-0833, 2021). A site's number counts its element's sites in the structure's order.", "The gradients are those of the magnetic state, whose order, uneven filling of the orbitals or slight distortion can give a site a gradient or an asymmetry that the structure's symmetry forbids. Where it makes a site's atoms differ, the largest is given. An NQR line leaves out the hyperfine field of that order, which would split it.", "The remaining notes are on the crystal's structure and ground state.", "r²SCAN can give a metal moments that are too large, or that the real one lacks, and can choose the wrong order.", "r²SCAN's large moments on Mn made several metals' volumes over 5% too large in our tests."], "caution": "Some of these results are doubtful; see the notes after them.", "structure": {"cell": {"a": 3.658, "b": 11.949, "c": 3.783}, "sites": [["Mn", "2a", 0, 0, 0], ["Mn", "4j", 0, 0.1626, 0.5], ["Rh", "2c", 0.5, 0, 0.5], ["Rh", "4i", 0, 0.3349, 0]], "relaxed_in": "r²SCAN", "starting_structure": "a calculated one from the Alexandria database"}, "values": {"sites": {"Mn1": {"Vzz_1e21_V_per_m2": -1.56, "asymmetry": 0.2, "Vzz_axis": "along a", "isotope": "55Mn", "quadrupole_coupling_size_MHz": 12.4, "highest_NQR_line_MHz": 3.7}, "Mn2": {"Vzz_1e21_V_per_m2": 0.38, "asymmetry": 0.66, "Vzz_axis": "along b", "isotope": "55Mn", "quadrupole_coupling_size_MHz": 3.07, "highest_NQR_line_MHz": 0.859}, "Rh1": {"Vzz_1e21_V_per_m2": 2.75, "asymmetry": 0.75}, "Rh2": {"Vzz_1e21_V_per_m2": -1.97, "asymmetry": 0.41}}}, "ground_state": {"method": "r²SCAN", "program": "dft", "energy_above_hull_meV_per_atom": 39, "magnetic_order": "ferrimagnetic"}, "notes_on_the_results": {"notes": ["By Löwdin's projections, Mn1's d orbitals hold 5.52 electrons, and dxy + dx²−y² − (dxz + dyz)/2 − dz² is −0.01, with z along the axis of Vzz; Mn2's d orbitals hold 5.53 electrons, and dxy + dx²−y² − (dxz + dyz)/2 − dz² is −0.03, with z along the axis of Vzz. These counts move charge from anions to cations, so they compare only between sites with like neighbours, and to about 0.03 electron. A positive imbalance makes Vzz more positive, but uneven p orbitals, which aren't counted, often outweigh it.", "At Rh1 and Rh2, a coarser mesh of k-points may change the gradient by up to a quarter, or by 0.04 × 10²¹ V/m² where it is small.", "The remaining notes are on the crystal's structure and ground state.", "The crystal lies 39 meV per atom above another structure of this formula, a measured one (COD 1522186) in space group Pm-3m."]}, "run_times": {"this_property": ["r²SCAN single point with electric field gradients, 2 runs (6 atoms, spin-polarised): 67 s (2,304 k-points) and 2.0 min (4,800 k-points) on 16 vCPUs (Intel Xeon).", "r²SCAN single point (6 atoms, 1,080 k-points, spin-polarised): 2.0 min on 4 vCPUs (Intel Xeon).", "Together these used 58 vCPU-minutes."]}}